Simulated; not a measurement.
{"formula": "CmBN2", "space_group": "R-3c", "property": "electric field gradients and quadrupole couplings", "method": {"name": "r²SCAN", "program": "dft", "known_error": "In our tests on 74 crystals, none a known magnet or with a U, 83 quadrupole couplings lay typically 10% from the measured ones, but small ones can be far off, and in four salts with nearly degenerate d orbitals Fe's Mössbauer splittings were mostly 1.6 to 3 times too large."}, "notes": ["The gradients are for atoms at rest. Vzz is the tensor's principal value of largest size. A coupling is the size of eQVzz/h, for the isotope's tabulated quadrupole moment Q (Stone, IAEA, INDC(NDS)-0833, 2021). A site's number counts its element's sites in the structure's order.", "Spin–orbit coupling is left out, which can move the gradients at and beside Cm. In our tests it moved some heavy elements' by next to nothing, and Bi's in Bi₂Se₃ by over half.", "The gradients are those of the magnetic state, whose order, uneven filling of the orbitals or slight distortion can give a site a gradient or an asymmetry that the structure's symmetry forbids. Where it makes a site's atoms differ, the largest is given. An NQR line leaves out the hyperfine field of that order, which would split it.", "The remaining notes are on the crystal's structure and ground state.", "Nearly all the compounds of Cm from which the hull is built are copies of like elements' compounds, so a missing competing phase is likelier than usual.", "The gap in r²SCAN is typically 20 to 30% too narrow, by our tests.", "With spin–orbit coupling a gap in r²SCAN is usually too narrow, so it needn't be nearer the real one than the gap without.", "r²SCAN can choose the wrong magnetic order, or give one to a crystal that really has none."], "caution": "The crystal's structure or ground state is in some doubt; see the notes after the results.", "values": {"sites": {"Cm": {"Vzz_1e21_V_per_m2": null}, "B": {"Vzz_1e21_V_per_m2": 2.7, "asymmetry": 0.03, "Vzz_axis": "along c", "isotope": "11B", "quadrupole_coupling_size_MHz": 2.65, "highest_NQR_line_MHz": 1.33}, "N1": {"Vzz_1e21_V_per_m2": 1.98, "asymmetry": 0.78, "isotope": "14N", "quadrupole_coupling_size_MHz": 0.978, "highest_NQR_line_MHz": 0.925}, "N2": {"Vzz_1e21_V_per_m2": -2.6, "asymmetry": 0.38, "isotope": "14N", "quadrupole_coupling_size_MHz": 1.28, "highest_NQR_line_MHz": 1.09}}}, "structure": {"cell": {"a": 12.05, "c": 6.826}, "sites": [["Cm", "18e", 0.4538, 0, 0.25], ["B", "18e", 0.1199, 0, 0.25], ["N", "18e", 0.2419, 0, 0.25], ["N", "18e", 0.8771, 0, 0.25]], "relaxed_in": "r²SCAN", "starting_structure": "a guess, made by putting other elements into another crystal's structure, with its cell estimated from like compounds, by learned potentials and a fit to DFT's volumes"}, "ground_state": {"method": "r²SCAN", "program": "dft", "energy_above_hull_meV_per_atom": 0, "magnetic_order": "antiferromagnetic"}, "notes_on_the_results": {"notes": ["In 10²¹ V/m², Vzz comes out as +53.7 (asymmetry 0.35) at Cm. That isn't given as a value, since the f shell may be partly filled, and this calculation can't be relied on for which of its orbitals are filled.", "Among the atoms of B, Vzz lies along 3 different directions.", "By Löwdin's projections, B's p orbital along the axis of Vzz holds 0.58 electrons, and the two across it 0.72 each on average. These counts move charge from anions to cations, so they compare only between sites with like neighbours, and to about 0.03 electron. In our tests an imbalance of under 0.2 electron followed the gradient poorly.", "The remaining notes are on the crystal's structure and ground state.", "The ground state's band edges weren't searched for again with spin–orbit coupling, so its gap with that may be too wide."]}, "run_times": {"this_property": ["r²SCAN single point with electric field gradients (48 atoms, 108 k-points, spin-polarised): 71 s on 16 vCPUs (Intel Xeon).", "r²SCAN single point (48 atoms, 108 k-points, spin-polarised): 1.7 min on 16 vCPUs (Intel Xeon).", "Together these used 47 vCPU-minutes."]}}